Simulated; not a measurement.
{"title": "Cl• breaking the Ge–Si dimer bond of (*Ge)(*Si)(*SiCl)GeCl, from the Ge side, on Si₀.₅Ge₀.₅(100)-(2×1), with one Cl on each dimer atom, at site 5", "sort": "a radical's attack on a dimer bond", "process": "chemical etching, by neutral molecules or atoms in a vacuum, with no ions, light or solvent", "equation": "(*Ge)(*Si)(*SiCl)GeCl + Cl(g) → (*Ge)(*Si)GeCl₂ + *SiCl•", "notation": "A star marks an atom that is bound to the rest of the solid, a dot a dangling bond, and (g) one molecule or atom in the gas.", "surface": "Si₀.₅Ge₀.₅(100)-(2×1), with one Cl on each dimer atom.", "molecules": ["Cl, chlorine atom"], "series": [{"series": "A radical breaks one of a surface atom's bonds (the surface: Si₀.₅Ge₀.₅(100)-(2×1), with one Cl on each dimer atom; the site: 5; the bond: to *SiCl (a dimer bond); the atom's end groups: Cl; the atom's bonds to the solid: 3; the atom that the radical attacks: the reacting one)", "what_changes": "the etchant", "here": "Cl"}, {"series": "A radical breaks one of a surface atom's bonds (the etchant: Cl; the surface: Si₀.₅Ge₀.₅(100)-(2×1), with one Cl on each dimer atom; the site: 5; the atom's end groups: Cl; the atom's bonds to the solid: 3; the atom that the radical attacks: the reacting one; the kind of bond: one to the solid)", "what_changes": "the bond", "here": "to *SiCl (a dimer bond)"}, {"series": "A radical breaks one of a surface atom's bonds (the etchant: Cl; the atom's end groups: Cl; the atom's bonds to the solid: 3; the atom that the radical attacks: the reacting one; the kind of bond: one to the solid)", "what_changes": "the surface and its site, and where an atom has unlike bonds the one that breaks", "here": "Si₀.₅Ge₀.₅(100)-(2×1), with one Cl on each dimer atom; site 5; (*Ge)(*Si)(*SiCl)GeCl; bond to *SiCl (a dimer bond)"}, {"series": "A radical breaks one of a surface atom's bonds (the etchant: Cl; the surface: Si₀.₅Ge₀.₅(100)-(2×1), with one Cl on each dimer atom; the site: 5; the atom's end groups at first: Cl; the atom that the radical attacks: the reacting one; the kind of bond: one to the solid; the earlier steps' gas: Cl₂)", "what_changes": "the number of earlier steps on that atom, and where an atom has unlike bonds the one that breaks", "here": "0, (*Ge)(*Si)(*SiCl)GeCl, bond to *SiCl (a dimer bond)"}, {"series": "A radical breaks one of a surface atom's bonds (the etchant: X; the surface: Si₀.₅Ge₀.₅(100)-(2×1), with one X on each dimer atom; the site: atom 54, (*Ge)(*Si)(*SiX)GeX; the bond: to *SiX (a dimer bond); the atom's end groups: X; the atom's bonds to the solid: 3; the atom that the radical attacks: the reacting one)", "what_changes": "the halogen X", "here": "Cl"}], "method": {"slab": "The slab was cut from the bulk crystal, with 7 atomic layers and an H-capped back. The lowest 2 layers and their H are held. For this record DFT relaxed all but the 32 held atoms of the slab's 80 (Ge₂₈Si₂₈H₁₆Cl₈), in a periodic cell of 11.07 by 11.07 Å at 90° (1.22 nm²) that is 27.5 Å high. The cell's sides and the held atoms' places were set beforehand, with our DFT code, another plane-wave PAW code.", "dft": "Plane-wave PAW DFT in VASP 6.6.1, with a cutoff of 500 eV, a 2×2 mesh of k-points shifted from Γ by 0.5 and 0.5 of a step, Gaussian smearing of 0.01 eV and a dipole correction. Each gas is one molecule in a box, at the same cutoff. The PAW datasets are VASP's Cl_h, Ge_GW, Ge_d, H_GW and Si, whose projectors are applied in real space on slabs. Of an element's two, the one with the d shell as valence is for its atoms in the bonds that the search named, those that leave, those bound to N, O or F before the step, and a gas's. Structures were converged on r²SCAN+rVV10's own forces, to 0.03 eV/Å unless a doubt says otherwise, by our optimiser, in which a learned potential only chooses the next point. Each energy is then a single point from a fresh start, with its total moment held at a whole number. Where a closed shell on a slab had orbitals that polarise easily, or a narrow gap, a start with opposed moments was tried too, and a triplet if that won, if the gap was narrow or, in r²SCAN+rVV10, if one atom had filled and empty levels close together. A molecule with a small gap was tried at other total moments. Other methods began from r²SCAN+rVV10's moments, and on a slab kept an open shell's total. The lowest state is given, and that search can miss a lower one. The values in HSE06-D3(BJ), rev-vdW-DF2 and RPBE are such single points on r²SCAN+rVV10's structures, and not those methods' own minima or saddles. RPBE has no dispersion term, so can put a state that dispersion binds, as it does a large adsorbed molecule, far too high. Short launches in RPBE start each run, seed its spins, and print the charges of r²SCAN+rVV10's orbitals, which they then hold still. Their energies and forces, of which VASP can warn, aren't used. HSE06's exact exchange is on VASP's coarser grid (PRECFOCK = Fast), which by an estimate puts about 1% of such cases off by 0.02 to 0.05 eV, or over 10% of a small value.", "search": "Paths were searched with the potential PET-MAD (PET-MAD-S 1.6, learned from r²SCAN without spin), with D3(BJ) added. From 1 choice of reacting atoms it relaxed 95 poses with the bonds half made, tried to climb from 1 of them to saddles, and drove the bonds from 10 other starts, and found 5 paths, repeats included. One of the lowest paths was then tried in DFT. A path, or another reaction altogether, may exist. Beside those counts, a second search from 21 new starts, with another learned potential, offered DFT no further path. Paths that begin after some other reaction were refused. That was so for 6 of the first search's tries, so another reaction may come first. Products with no other broken bond were also sought from every side of the bond. DFT also relaxed an adsorbed form that an earlier search had met on this surface, for this step or another. That gave the adsorbed complex, in which the gas lies 5.8 Å from the nearest of the surface's reacting atoms. In a further try DFT led the etchant to the bond along 5 open lines, which PET-MAD had helped to choose. On a line, one of the etchant's atoms was held near points 0.2 Å apart while the rest relaxed roughly, and was then let go. Saddles were sought freely from the humps of any line that ended as asked. Of 5 starts, none gave the step's new bonds with no other change, and 5 took the etchant to another atom or bond.", "zero_point_terms": "They are harmonic, from the vibrations of 9 atoms at and around the reacting bonds, with all the others held. DFT's are from central differences of 0.03 Å, which soften the turning of an X–H, so that a free H₂'s or HF's reads up to about 200i cm⁻¹. "}, "known_errors": ["For five abstractions of H from silanes and germane by H or Br atoms in the gas, whose measured activation energies are 0.03 to 0.22 eV, r²SCAN+rVV10 and HSE06-D3(BJ) gave no barrier, and CCSD(T) on r²SCAN+rVV10's paths was 67% too low, so all missed our mark. The highest step of one atom's removal didn't predict the measured activation energies of eight whole etches of Si and SiO₂, and missed our mark. Three of those, all by halogens or their atoms, had a stage for which no path to a stable product was found, and the other five were off by 0.8 eV on average (about 80%). These checks, and any counts of repeated searches, are from calculations in our DFT code, another code. The quickest 26 of 28 steps that were searched afresh in both codes had the same sort of outcome, though in one a search found only a part of the path. Their r²SCAN+rVV10 barriers and other energies differed by a mean 0.018 eV (under 2%), and by at most 0.05 eV but for two reaction energies (0.13 and 0.28 eV), whose searches probably found different products. The other 2 weren't compared.", "In a random 44 steps with a whole barrier, a harder search from another seed moved that by a mean 0.04 eV (3%), and lowered no highest saddle by over 0.05 eV, but in two it found only a barrier 0.3 or 0.5 eV (5 or 48%) higher. Of eight with a partial or stray path, it lowered one by 1.05 eV (75% of those barriers' mean). Of 11 with no barrier, it gave a saddle in one. ", "Energies are electronic ones, extrapolated to no smearing, with no zero-point, thermal or entropy terms and no spin–orbit coupling. They hold for this slab and coverage, and the slab's size wasn't varied for this case.", "So the lack of a path doesn't show that this step is hard."], "doubts": ["Semilocal DFT spreads an unpaired electron too widely, which usually lowers a radical's barriers, and can remove them.", "Spin–orbit coupling is left out. It lowers a free halogen atom more than a bound one, so energies from the gas are too low, slightly for Cl and most for I.", "The alloy is one random arrangement, with each layer half Ge and every dimer Si–Ge, whereas Ge gathers at a real face.", "Some of these results are doubtful; see the notes after them."], "reacting_bonds": {"mechanism_searched": "The radical binds to the reacting Ge atom, and the bond parts. An attack on the bond's other atom is another step.", "where_the_product's_search_began": "directly", "bonds_to_form": ["Ge54–Cl81"], "bonds_to_break": ["Ge54–Si55"]}, "outcome": "No path for this step was found, so the barrier is unknown. The search ended thus: “The etchant had already reacted where the path began.” The product is the lowest that a separate search with the potential found, relaxed by DFT. That was the first search's, and one with just the named bonds changed was then found.", "values": [{"quantity": "barrier", "definition": "No path was found.", "eV": null}, {"quantity": "adsorption energy", "definition": "The energy of the adsorbed complex less that of the reactants apart. It's negative where the gas binds, before it reacts. Only places near the reacting sites were searched.", "eV": {"r²SCAN+rVV10": -0.31, "HSE06-D3(BJ)": -0.24, "rev-vdW-DF2": -0.46, "RPBE": -0.13}, "agreement": "The slab's 3 methods with dispersion agree on the sign, and span 0.22 eV, or 71% of r²SCAN+rVV10's value. RPBE, without dispersion, has the same sign as r²SCAN+rVV10.", "zero_point_term_to_add_eV": {"r²SCAN+rVV10": 0.01}}, {"quantity": "reaction energy, with further reactions", "definition": "The energy of the surface after the step less that of the reactants apart. It's negative where the step releases energy. It isn't that of the equation as written, since other bonds have changed too (in the surface after the step, Ge54–Cl81 parted).", "eV": null, "withheld_because": ["The surface after the step isn't the equation's product, since Ge54–Cl81 parted again as it relaxed."]}, {"quantity": "reaction energy to the lowest product found", "definition": "The same equation's energy, to the lowest product found, which DFT relaxed from a copy of the form that one of the further try's lines had reached at a similar atom. No path to that product is given. This case's series take this value. Its route or site: directly. In it Ge54 is bonded to Cl78, Cl81, Si43 and Ge46; Si55 is bonded to Cl79, Si47 and Si48; Cl81 is bonded to Ge54.", "eV": {"r²SCAN+rVV10": -1.44, "HSE06-D3(BJ)": -1.42, "rev-vdW-DF2": -1.47, "RPBE": -0.62}, "agreement": "The slab's 3 methods with dispersion agree on the sign, and span 0.05 eV, or 3% of r²SCAN+rVV10's value. RPBE, without dispersion, has the same sign as r²SCAN+rVV10."}], "states": {"about": "All of these are r²SCAN+rVV10's, unless a key names another method. An atom's number is its place in the cell, and a bonded neighbour is any atom within about 1.3 times the sum of the covalent radii, which at a saddle can be a mere contact. Energies count from the surface before the step, with any arriving gas far away. An atom's moment is that within its Voronoi cell. A slab's gap and edges are those of the whole thin slab at its k-points, surface states and underside included, so they aren't the material's own. Those points omit Γ, so they can overstate even the slab's gap, and serve only to compare states. The dipole is the whole cell's, and is positive where its positive end is on top. Bader's charges are left out where their basins were doubtful, and on a slab with covalent bonds between like atoms, where their signs can mislead. Hirshfeld's are on another scale, and are usually several times smaller. ", "in_order": [{"state": "the surface before the step", "is": "a minimum", "lengths_Å": {"Ge54–Si55": 2.47}, "bonded_neighbours_Å": {"Ge54": "Cl78 2.16, Si43 2.41, Si55 2.47, Ge46 2.44", "Si55": "Cl79 2.05, Si47 2.34, Si48 2.36, Ge54 2.47"}, "hirshfeld_charges_e": {"Ge54": 0.1, "Si55": 0.1}, "gap_eV": {"r²SCAN+rVV10": 1.48, "HSE06-D3(BJ)": 1.89}, "band_edges_from_the_vacuum_eV": {"r²SCAN+rVV10": {"highest_filled": -6.3, "lowest_empty": -4.82}, "HSE06-D3(BJ)": {"highest_filled": -6.56, "lowest_empty": -4.67}}, "dipole_e_Å": -0.9}, {"state": "the arriving gas", "is": "an atom of Cl", "bonded_neighbours_Å": {"Cl81": "none"}, "hirshfeld_charges_e": {"Cl81": 0.0}, "moments_muB": {"molecule": 1.0, "Cl81": 1.0}}, {"state": "the adsorbed complex", "is": "a minimum off the path, the lowest that was found with the gas whole, which may lie at another site", "energy_eV": -0.31, "lengths_Å": {"Cl81–Cl80": 2.73, "Cl81–Cl73": 3.5}, "bonded_neighbours_Å": {"Cl73": "Si49 2.03", "Cl80": "Ge56 2.20", "Cl81": "none"}, "hirshfeld_charges_e": {"Cl73": -0.06, "Cl80": -0.06, "Cl81": -0.14}, "moments_muB": {"cell": 1.0, "Cl81": 0.77, "Cl80": 0.15}, "gap_eV": {"r²SCAN+rVV10": 0.33, "HSE06-D3(BJ)": 0.89}, "dipole_e_Å": -1.15}, {"state": "the surface after the step", "is": "a minimum", "lengths_Å": {"Ge54–Cl81": 3.01, "Ge54–Si55": 3.47}, "bonded_neighbours_Å": {"Ge54": "Cl78 2.15, Si43 2.37, Ge46 2.41", "Si55": "Cl79 2.05, Cl81 2.06, Si47 2.35, Si48 2.36", "Cl81": "Si55 2.06"}, "hirshfeld_charges_e": {"Ge54": 0.12, "Si55": 0.17, "Cl81": -0.04}, "moments_muB": {"cell": 1.0, "Ge54": 0.48}, "gap_eV": {"r²SCAN+rVV10": 0.83, "HSE06-D3(BJ)": 1.2}, "band_edges_from_the_vacuum_eV": {"r²SCAN+rVV10": {"highest_filled": -5.85, "lowest_empty": -5.02}, "HSE06-D3(BJ)": {"highest_filled": -6.1, "lowest_empty": -4.91}}, "dipole_e_Å": -0.86, "other_bonds_since_the_reactants": "Si55–Cl81 formed"}]}, "structures": {"about": "Positions in Å of the reacting groups and the atoms that hold them, with the vacuum along +z. The minima and saddles are r²SCAN+rVV10's. The slab is periodic in its plane, so two bonded atoms may be printed a cell apart.", "the surface before the step": "Si43 4.10 9.77 13.86; Ge46 1.29 6.96 13.93; Si47 -1.30 9.63 13.91; Si48 1.43 12.36 13.83; Ge54 2.25 8.87 15.10; Si55 0.48 10.60 15.09; Cl78 2.75 8.39 17.15; Cl79 -0.01 11.12 17.01", "the surface after the step": "Si43 4.17 9.78 13.81; Ge46 1.28 6.90 13.89; Si47 -1.30 9.62 13.93; Si48 1.44 12.36 13.84; Ge54 2.51 8.61 15.05; Si55 0.05 11.05 15.23; Cl78 3.26 7.88 16.94; Cl79 -1.25 12.40 16.07; Cl81 0.87 10.27 16.95"}, "notes_on_the_results": {"doubts": ["By the surface after the step, Ge54–Cl81 parted too. The equation doesn't show that, and the energies include it."]}, "run_times": ["search for the step's paths with the learned potential PET-MAD and D3(BJ), 2 runs (81 atoms): 643 to 1,043 s each on 16 vCPUs (AMD EPYC).", "starts for a second search with the learned potential PET-MAD and D3(BJ), 2 runs (81 atoms): 133 to 140 s each on 8 vCPUs (AMD EPYC).", "searches for saddles and their ends with a learned potential, and not DFT, 2 runs (81 atoms): 39 to 80 s each on one shared H100.", "r²SCAN+rVV10 relaxation in VASP, with the learned potential PET-MAD choosing the steps, 9 runs (80 to 81 atoms): 789 to 45,905 s each on 32 vCPUs (AMD EPYC, Intel Xeon).", "r²SCAN+rVV10 single point in VASP, after a rough start in RPBE, 8 runs (80 to 81 atoms): 321 to 3,463 s each on 32 vCPUs (AMD EPYC, Intel Xeon).", "r²SCAN+rVV10 relaxation of a molecule in VASP, with the learned potential PET-MAD choosing the steps (1 atoms): 99 s on 8 vCPUs (AMD EPYC).", "r²SCAN+rVV10 single point of a molecule in VASP, after a rough start in RPBE (1 atoms): 266 s on 8 vCPUs (AMD EPYC).", "r²SCAN+rVV10 search for saddles and their ends in VASP, with the learned potential PET-MAD choosing the steps, 2 runs (81 atoms): 9,625 to 13,627 s each on 32 vCPUs (AMD EPYC).", "search for the lowest product with the learned potential PET-MAD and D3(BJ), 2 runs (81 atoms): 184 to 214 s each on 16 vCPUs (AMD EPYC, Intel Xeon).", "rev-vdW-DF2 single point of a molecule in VASP, after a rough start in RPBE (1 atoms): 163 s on 8 vCPUs (Intel Xeon).", "RPBE single point of a molecule in VASP, after a rough start in RPBE (1 atoms): 61 s on 8 vCPUs (Intel Xeon).", "HSE06-D3(BJ) single point of a molecule in VASP, after a rough start in RPBE (1 atoms): 149 s on 8 vCPUs (Intel Xeon).", "rev-vdW-DF2 single point in VASP, after a rough start in RPBE (80 atoms): 398 s on 16 vCPUs (Intel Xeon).", "RPBE single point in VASP, after a rough start in RPBE (80 atoms): 254 s on 16 vCPUs (AMD EPYC).", "HSE06-D3(BJ) single point in VASP, after a rough start in RPBE, 5 runs (80 to 81 atoms): 1,438 to 4,428 s each on 32 vCPUs (AMD EPYC, Intel Xeon).", "rev-vdW-DF2 single point in VASP, after a rough start in RPBE, 4 runs (81 atoms): 325 to 628 s each on 32 vCPUs (AMD EPYC, Intel Xeon).", "RPBE single point in VASP, after a rough start in RPBE, 4 runs (81 atoms): 201 to 280 s each on 32 vCPUs (AMD EPYC, Intel Xeon).", "r²SCAN+rVV10 force constants by finite differences in VASP, 6 runs (80 to 81 atoms): 2,092 to 10,607 s each on 32 vCPUs (AMD EPYC, Intel Xeon).", "r²SCAN+rVV10 force constants by finite differences in VASP (1 atoms): 495 s on 8 vCPUs (Intel Xeon).", "search for open lines to the bond with the learned potential PET-MAD and D3(BJ) (81 atoms): 511 s on 16 vCPUs (AMD EPYC).", "r²SCAN+rVV10 search for a direct attack in VASP, with the learned potential PET-MAD choosing the steps, 5 runs (81 atoms): 13,016 to 20,979 s each on 32 vCPUs (AMD EPYC, Intel Xeon).", "search for an intact product with the learned potential PET-MAD and D3(BJ) (81 atoms): 228 s on 16 vCPUs (Intel Xeon)."]}